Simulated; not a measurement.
{"formula": "MgNiIr4Ga2", "space_group": "P4/mmm", "property": "magnetic moments under pressure", "method": {"name": "r²SCAN, from cells of slightly less and more volume with the shape and atoms relaxed, at 0 K", "program": "dft", "known_error": "In our tests of r²SCAN on three strongly magnetic metals, the net moment's fall with pressure was within 12% of the measured one in two of them, but three times too small in YFe₂, and in 29 crystals whose d ln m/d ln V was 1 or more, another meta-GGA found no magnetic order in half, and typically differed by a factor of two in the rest."}, "notes": ["The values leave out spin–orbit coupling.", "The remaining notes are on the crystal's structure and ground state.", "r²SCAN can give a metal moments that are too large, or that the real one lacks, and can choose the wrong order."], "structure": {"cell": {"a": 4.252, "c": 6.024}, "sites": [["Mg", "1a", 0, 0, 0], ["Ni", "1d", 0.5, 0.5, 0.5], ["Ir", "4i", 0, 0.5, 0.2597], ["Ga", "1b", 0, 0, 0.5], ["Ga", "1c", 0.5, 0.5, 0]], "relaxed_in": "r²SCAN", "starting_structure": "a calculated one from the Open Quantum Materials Database"}, "values": {"log_moment_slope_with_log_volume": 0.66, "hydrostatic_bulk_modulus_GPa": 232}, "ground_state": {"method": "r²SCAN", "program": "dft", "energy_above_hull_meV_per_atom": 27, "magnetic_order": "ferromagnetic"}, "notes_on_the_results": {"notes": ["With 2% less and more volume (steps of 0.02 in ln V), and the shape and atoms relaxed, in the same magnetic order, the pressure changes by +4.87 and −4.42 GPa, which is a bulk modulus of 232 GPa. Each 1% of volume changes a by 0.32% and c by 0.36%.", "The integral of the spin density's size, which is 0.30 μB per atom, changes by −1.33% when squeezed and by +1.30% when stretched, so d ln m/d ln V is 0.66. The net moment changes by −0.018 and +0.016 μB per formula unit."]}, "run_times": {"this_property": ["r²SCAN relaxation in a fixed cell, 5 runs (8 atoms, 768 k-points, spin-polarised): from 14 s to 20 s (both of those: 3 steps) on 16 vCPUs, summing to 81 s."]}}